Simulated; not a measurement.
{"formula": "Cu6IrO8Cl", "space_group": "Fm-3m", "property": "altermagnetism and spin splitting", "method": {"name": "r²SCAN+U (U = 3 eV on Cu)", "program": "dft", "known_error": "Its classing of a given order agreed with a second analysis for all 137 antiferromagnets in our tests, so it is as sure as the calculated order and structure."}, "notes": ["These values belong to the calculated collinear order, which may well not be the real one, and another order would have others.", "The values leave out spin–orbit coupling.", "The remaining notes are on the crystal's structure and ground state.", "In our tests on ten oxides and oxychlorides of divalent Cu, the gap in r²SCAN with a U missed measured ones by 0.4 eV on average, and was from 1.0 too narrow to 0.4 too wide.", "r²SCAN+U can choose the wrong magnetic order, or give one to a crystal that really has none.", "Where Cu is beyond divalent, the gap and the moments can be false: r²SCAN with a U gave both to LaCuO₃, whose films are paramagnetic metals (Wang et al., arXiv:2504.07369, 2025)."], "caution": "The crystal's structure or ground state is in some doubt; see the notes after the results.", "values": {"is_altermagnet": false, "largest_spin_moment_within_a_sphere_μB": 0.65, "best_other_order_less_best_altermagnet_meV_per_magnetic_atom": -0.7}, "structure": {"cell": {"a": 9.062}, "sites": [["Cu", "24d", 0, 0.25, 0.25], ["Ir", "4a", 0, 0, 0], ["O", "32f", 0.1347, 0.1347, 0.1347], ["Cl", "4b", 0.5, 0.5, 0.5]], "relaxed_in": "r²SCAN+U (U = 3 eV on Cu)", "starting_structure": "a calculated one, made by putting other elements into a structure from the Materials Project or the Crystallography Open Database and relaxing it with the learned potential PET-OMat"}, "ground_state": {"method": "r²SCAN+U", "program": "dft", "energy_above_hull_meV_per_atom": 0, "magnetic_order": "antiferromagnetic"}, "notes_on_the_results": {"notes": ["In the calculated order, spins are opposed in 2/3 of the Cu–Cu pairs at 3.20 Å and in 4/9 at 4.53 Å. The real crystal's pattern can be another.", "It isn't an altermagnet, since a translation takes one spin's atoms to the other's, which makes the two spins' bands the same at every k-point. Of the orders that were searched, the best altermagnet lies 0.7 meV per Cu higher. That compares the best order of each sort on the structure and k-points of the search's rougher runs, and so leaves out what each gains by relaxing.", "The remaining notes are on the crystal's structure and ground state.", "In rougher runs, whose k-points may differ, another magnetic order lies only 0.8 meV per Cu above the one that is given, and has a gap in r²SCAN+U that is about 0.5 eV narrower.", "In its magnetic order, a distortion shifts atoms by up to 0.04 Å, which is averaged out in the structure that is given."]}}